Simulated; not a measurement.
{"formula": "K3PdO2", "space_group": "Pnnm", "property": "band gap", "method": {"name": "HSE06, without phonons or spin–orbit coupling", "program": "dft", "known_error": "In our one test on a magnet of a 4d or 5d metal HSE06's gap was about 2 eV wider than the measured one, and in 44 magnetic insulators of 3d metals it missed by 0.7 eV on average."}, "notes": ["Whether the gap is direct is judged in the zone of the magnetic cell, which is twice as large as the crystal's primitive cell and folds its bands.", "The remaining notes are on the crystal's structure and ground state.", "r²SCAN can choose the wrong magnetic order, or give one to a crystal that really has none."], "caution": "Some of these results are doubtful; see the notes after them.", "structure": {"cell": {"a": 5.802, "b": 10.703, "c": 4.286}, "sites": [["K", "2a", 0, 0, 0], ["K", "4g", 0.3951, 0.2314, 0], ["Pd", "2c", 0, 0.5, 0], ["O", "4g", 0.2581, 0.6164, 0]], "relaxed_in": "r²SCAN", "starting_structure": "a calculated one from the Alexandria database"}, "values": {"band_gap_eV": 1.88, "gap_type": "direct", "least_direct_gap_eV": 1.88, "sizes_of_the_largest_moments_within_atomic_spheres_μB": {"Pd": 0.51, "O": 0.21}}, "ground_state": {"method": "r²SCAN", "program": "dft", "energy_above_hull_meV_per_atom": 59, "band_gap_eV": 0.34, "magnetic_order": "antiferromagnetic", "kind_of_order_is_decided_in_this_method": false}, "notes_on_the_results": {"notes": ["HSE06 can hold up moments and open a false gap in a compound of a 4d or 5d metal that is really a metal, as many ruthenates and molybdates are.", "The remaining notes are on the crystal's structure and ground state.", "Another structure of this formula, one built by analogy in space group P4_12_12, lies 12 meV per atom below the crystal.", "The magnetic order is undecided, since the lowest states are too close to rank with confidence.", "The gap depends on the order: in r²SCAN and on the same k-points, another state, with a net moment of 1.0 μB per formula unit, has a gap that is 0.13 eV narrower."]}, "run_times": {"this_property": ["HSE06 single point with band energies (24 atoms, 18 k-points, bands at 6 k-points, spin-polarised): 45 s on 16 vCPUs (AMD EPYC)."]}}